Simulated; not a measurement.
{"formula": "LaAl3(BO3)4", "space_group": "R32", "property": "piezoelectric response", "method": {"name": "r²SCAN, from the Berry phases and stresses of strained cells, the Born charges and the vibrations at Γ, at 0 K", "program": "dft", "known_error": "In our tests of r²SCAN on three crystals like wurtzite, d₃₃ was 2 to 20% from the measured one, and a soft crystal's coefficients, or those whose electrons' and atoms' parts largely cancel, can be much further off."}, "notes": ["The coefficients are the independent ones of one domain, in Voigt's notation, with x along a and y in the plane of a and b. e is for a held strain, and d for a free crystal. Both change sign in the inverted crystal.", "The remaining notes are on the crystal's structure and ground state.", "The gap in r²SCAN is typically 20 to 30% too narrow, by our tests."], "values": {"largest_longitudinal_e_C_per_m2": 0.96, "largest_longitudinal_d_pC_per_N": 5.9, "largest_shear_d_pC_per_N": 12.8, "size_of_hydrostatic_d_pC_per_N": 0.0, "largest_longitudinal_g_mV_m_per_N": 57.2, "largest_thickness_coupling_k2_percent": 2.6, "largest_shear_thickness_coupling_k2_percent": 11.0, "largest_clamped_film_e31f_C_per_m2": 1.57, "largest_harvesting_figure_GPa": 26.7, "e_C_per_m2": {"e11": 0.96, "e14": -0.31}, "d_pC_per_N": {"d11": 5.9, "d14": -7.3}, "elastic_constants_GPa": {"C11": 391, "C12": 203, "C13": 106, "C33": 245, "C44": 74.3, "C14": 19.5}}, "structure": {"cell": {"a": 9.366, "c": 7.357}, "sites": [["La", "3a", 0, 0, 0], ["Al", "9d", 0.5567, 0, 0], ["B", "3b", 0, 0, 0.5], ["B", "9e", 0.4402, 0, 0.5], ["O", "9e", 0.589, 0, 0.5], ["O", "9e", 0.8514, 0, 0.5], ["O", "18f", 0.0345, 0.2225, 0.195]], "relaxed_in": "r²SCAN", "starting_structure": "a calculated one from the Alexandria database"}, "ground_state": {"method": "r²SCAN", "program": "dft", "energy_above_hull_meV_per_atom": 0, "magnetic_order": "none"}, "notes_on_the_results": {"notes": ["The longitudinal e is largest in size along a, at +0.96 C/m². Of that, −0.27 comes from the electrons with the atoms held, and +1.23 from the atoms' shifts, to which the vibration at 107 cm⁻¹ (55% La and 30% O, by kinetic energy) gives +0.91.", "A plate's most nearly longitudinal thickness vibration has a coupling k² of up to 2.6%, with the plate's normal along a. Along it, the static permittivity with the cell held is 10.1, and the stiffness against stretching is 391 GPa. A shear thickness vibration's k² is up to 11.0%, with the normal along (x, y, z) = (0.00, −0.98, 0.20). Its motion is along (x, y, z) = (1.00, 0.00, 0.00), with an e of 0.99 C/m² in size and a stiffness at zero field of 85.4 GPa. The static permittivity along that normal is 10.5.", "In a film that its substrate holds in the plane, the transverse coefficient e₃₁,f, which is the charge on its faces for a stretch in the plane, is up to 1.57 C/m² in size, with the film's normal along a. With that normal, e₃₁,f is −1.57 C/m² for a stretch along (x, y, z) = (0.00, 0.96, 0.27), against −0.16 for one across that. Of the −1.57, +0.39 comes from the electrons with the atoms held, and −1.96 from the atoms' shifts, to which the vibration at 107 cm⁻¹ (55% La and 30% O, by kinetic energy) gives −1.49. The harvesting figure e₃₁,f²/ε is up to 26.7 GPa, with the normal along a, where the film's relative permittivity is 10.4.", "In size, the largest longitudinal d is 5.9 pC/N, along a. The largest voltage coefficient g of a plate with electrodes on its faces, which is d over the free crystal's permittivity, both along its normal, is 57.2 mV m/N, along a. The largest shear coefficient of any cut is 12.8 pC/N in size, with the field along (x, y, z) = (0.00, −0.96, 0.28), and the shear in a plane that contains the field. The crystal isn't polar, so an equal pressure on all sides gives no polarisation."]}, "run_times": {"this_property": ["r²SCAN DFPT Γ-point phonons, permittivity and Born charges with their ground state (20 atoms, 4×4×4 k-mesh, further k-points of its own for the field's response): 26 s on 16 vCPUs (AMD EPYC).", "r²SCAN single point with Berry-phase polarisation, 5 runs (20 atoms, 5×5×5 k-mesh): 15 to 23 s each on 4 vCPUs (AMD EPYC), summing to 1.7 min.", "Together these used 14 vCPU-minutes."]}}